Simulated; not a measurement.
{"step": "Rh(cyclo[CH2CH2CHCHCH2CHCHCH])(acac)* → Rh(acac)* + cyclo[CH2CH2CHCHCH2CHCHCH]*", "abbreviations": {"acac": "acetylacetonate, C5H7O2"}, "face": "Rh(100)", "about": "Part of a network of reactions for the thermal atomic layer deposition of Rh on itself. The slab was cut from the crystal at rev-vdW-DF2's lattice (a = 3.811 Å), and is 7.6 Å thick, with its lowest 60% of atoms held. In rev-vdW-DF2 its surface energy is 14% above that of the lowest face that was tried, (111). In rev-vdW-DF2's tests of this slab with Cl, CO and an adatom, a finer k-mesh than the energies' moved an energy of adsorption by up to 0.01 eV (0.6%), a wider cell (where the site was the same) by 0.007 eV (0.4%), and more held layers by 0.02 eV (1.1%), where the percentages are of those energies' mean size.", "method": "Plane-wave PAW DFT in our DFT code. rev-vdW-DF2 made the structures and vibrations, from starts that learned potentials proposed, and r²SCAN+rVV10, optB88-vdW and RPBE are single points on those structures. optB88-vdW is close kin to rev-vdW-DF2, so their agreement shows little, and RPBE has no dispersion, so it binds large fragments too weakly. A star marks what is adsorbed. Each fragment is alone in its cell on a clean face, where a film that grows is crowded and rough. Energies are electronic, with no zero-point energy unless they say so. The slab is Rh125, with its lowest 75 atoms held, in a cell of 1.82 nm² by 27.5 Å, with a dipole correction. Its k-mesh is 2×2 shifted for structures and 3×3 shifted for energies, which are extrapolated from a Gaussian smearing of 0.2 eV. Each energy had a search for lower electronic states. rev-vdW-DF2's also tested for a magnet, and the other methods have spin only where it found one. Wavenumbers are with the slab held still, so by the reduced mass the stretch of a bond to one of its atoms is too low, by up to about half where that atom is much the lighter. Reactants and products are each at their lowest found, and apart, from runs that aren't among those timed here. Atoms count as bonded within 1.22 times the sum of their covalent radii plus 0.1 Å, and hollows of different stacking aren't told apart.", "search": "The learned potential PET-MAD began 32 scans, and refined the lowest, which it also tried at 24 other places. Another learned potential climbed from 32 copies of the lowest tops. DFT tried 2 of the lowest paths, and a lower one may exist. Moves between sites and conformers are taken to be faster than the step. One calculator jumped between all these structures, which is the likely cause of any warning on its trajectory's energy.", "known_errors": ["Against 15 barriers of small molecules on Ru, Rh, Ir and NiAl, derived from measurements (three are those of functionals that match molecular beams, one of them RPBE), the mean absolute error was 0.41 eV (46% of the mean size) in rev-vdW-DF2, 0.50 (55%) in r²SCAN+rVV10, 0.35 (39%) in optB88-vdW and 0.16 (18%) in RPBE. On average rev-vdW-DF2 put the 7 from the gas 0.56 eV (77%) too low, the 5 splittings on the surface 0.29 eV (31%) too low and the 3 recombinations 0.28 eV (22%) too high. In rev-vdW-DF2, 29 differences between them of over 0.2 eV (0.87 on average) were 58% off, and 86% had the right sign. So rev-vdW-DF2 missed our pass mark (0.2 eV and 25%, with differences under 50% off and 85% right in sign). RPBE met it. Trends between faces are barely tested. No measured case had a halogen, a precursor or a large ligand, or was on Mo or a silicide.", "In all 26 whole reactions that were checked against tabulated enthalpies (of metal halides, carbonyls and RuO₄), all four methods put the way from the gaseous precursor to the film too far uphill, by a mean 1.6 to 1.9 eV a molecule (47% to 57% of the mean size). Their spread doesn't show this error, and how it's shared among the steps is unknown.", "A random 162 steps were searched again on PET-MAD alone, about three times as hard and from another seed. In rev-vdW-DF2 its top was over 0.1 eV lower (about 14% of a typical barrier) in 24, and that much higher in 11. Only 10 of the lower ones were converged saddles that lead to the products, and those were at most 0.5 eV lower.", "As a test of the program alone, VASP made r²SCAN+rVV10 single points on the same structures for 1099 steps of smaller fragments without spin. Its barriers differed from our DFT code's by a mean 0.004 eV (0.6% of their mean size), and by at most 0.03."], "outcome": "On the lowest proposed path DFT couldn't converge this step's saddle, so the barrier is only an estimate, which may be too high or too low. The top is no stationary point: DFT relaxed it with its reacting coordinates held where PET-MAD's path was highest, and with springs on any other bond within the adsorbate that was about to part. ", "reaction_energy_eV": {"rev-vdW-DF2": -0.28, "r²SCAN+rVV10": -0.3, "optB88-vdW": -0.32, "RPBE": -0.29, "range": "0.04 eV, 13% of their mean size (0.04 eV without RPBE)", "signs": "agree"}, "in_rev-vdW-DF2": {"apart": {"Rh(cyclo[CH2CH2CHCHCH2CHCHCH])(acac)*": "Rh to 4 Rh; C to 1 Rh (×3); O to 1 Rh (×2); C to 2 Rh (×2); H to 1 Rh", "Rh(acac)*": "Rh to 4 Rh; C to 1 Rh (×3); O to 1 Rh", "cyclo[CH2CH2CHCHCH2CHCHCH]*": "C to 1 Rh (×5)"}, "at_the_top": {"bonds_to_the_slab_Å": {"Rh1–Rh(s)": [2.46, 2.48], "C6–Rh(s)": [2.25], "C8–Rh(s)": [2.3, 2.48], "C10–Rh(s)": [2.27], "C16–Rh(s)": [2.26], "C18–Rh(s)": [2.16], "C23–Rh(s)": [2.12], "C25–Rh(s)": [2.15], "C33–Rh(s)": [2.13]}, "own_bonds_Å": {"C2–C6": 1.51, "Rh1–O7": 2.03, "C6–O7": 1.31, "C6–C8": 1.48, "C8–C10": 1.47, "C10–C11": 1.51, "Rh1–O15": 2.03, "C10–O15": 1.3, "C16–C18": 1.42, "C18–C20": 1.52, "C20–C23": 1.52, "C23–C25": 1.47, "C25–C27": 1.51, "C27–C30": 1.54, "C16–C33": 1.46, "C30–C33": 1.53}, "bader_charge_e": -0.35, "bader_charges_e": {"Rh1": 0.53, "C2": 0.02, "C6": 0.64, "O7": -1.0, "C8": -0.15, "C10": 0.66, "C11": 0.02, "O15": -1.01, "C16": -0.1, "C18": -0.08, "C20": 0.06, "C23": -0.09, "C25": -0.09, "C27": 0.03, "C30": 0.04, "C33": -0.09}, "work_function_eV": {"clean": 5.37, "with_it": 4.5}, "d_band_centre_of_the_bonded_atoms_when_clean_eV": -1.69, "largest_move_of_a_slab_atom_Å": 0.16, "wavenumbers_cm-1": "15i 36 54 70 97 108 112 129 138 149 170 171 189 202 212 224 241 247 250 265 272 298 330 358 371 377 403 425 466 511 517 540 554 631 634 646 718 740 777 784 798 804 834 847 866 892 911 932 957 958 972 981 984 985 1004 1029 1120 1131 1155 1157 1183 1191 1198 1235 1260 1267 1279 1297 1307 1313 1325 1332 1335 1342 1347 1362 1371 1391 1392 1395 1410 1413 1415 1427 2672 2815 2837 2862 2872 2879 2894 2894 2908 2916 2928 2943 2954 2957 2975 2994 2999 3003"}}, "notes": ["Whatever has over nine atoms other than H is in a wider cell than the rest. Each energy is taken against its own cell's clean slab."], "run_times": ["a search for a fragment's poses with the learned potential PET-MAD (159 atoms): 1,659 s on 16 vCPUs (AMD EPYC).", "a search for a step's saddles with the learned potential PET-MAD (159 atoms): 4,313 s on 16 vCPUs (AMD EPYC).", "rev-vdW-DF2 search for a saddle and its ends in our DFT code, with the learned potential PET-MAD choosing the steps (159 atoms): 11,495 s on 16 vCPUs (AMD EPYC).", "rev-vdW-DF2 relaxation of a slab in our DFT code (125 atoms): 209 s on 16 vCPUs (Intel Xeon).", "a run of our DFT code that needed more memory, 2 runs (125 to 159 atoms): 648 to 1,071 s each on 16 vCPUs (Intel Xeon).", "rev-vdW-DF2 single point on a slab in our DFT code, with a search for lower electronic states, 2 runs (125 to 159 atoms): 591 to 957 s each on 32 vCPUs (AMD EPYC, Intel Xeon).", "r²SCAN+rVV10 single point on a slab in our DFT code, with a search for lower electronic states, 2 runs (125 to 159 atoms): 527 to 551 s each on 16 vCPUs (AMD EPYC, Intel Xeon).", "optB88-vdW single point on a slab in our DFT code, with a search for lower electronic states, 2 runs (125 to 159 atoms): 224 to 787 s each on 16 vCPUs (AMD EPYC, Intel Xeon).", "RPBE single point on a slab in our DFT code, with a search for lower electronic states, 2 runs (125 to 159 atoms): 101 to 182 s each on 16 vCPUs (AMD EPYC).", "rev-vdW-DF2 single point on a slab in our DFT code, with a search for lower electronic states (125 atoms): 273 s on 16 vCPUs (Intel Xeon).", "searches for saddles and their ends with a learned potential, and not DFT (159 atoms): 37 s on one shared H100.", "rev-vdW-DF2 force constants of an adsorbate by finite differences in our DFT code, 6 runs (159 atoms): 1,766 to 6,445 s each on 16 vCPUs (AMD EPYC, Intel Xeon)."]}